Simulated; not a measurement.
{"formula": "Cu2PtSn", "space_group": "Pmmn", "property": "optical response and colour of a metal", "method": {"name": "r²SCAN", "program": "dft", "known_error": "In our tests on 21 metals, its reflectance near 633 nm missed the measured one by 4 percentage points in the median, but by 19 to 28 in copper, TiN and AuAl₂, and in an earlier test by 38 in VN."}, "notes": ["The spectrum is that of independent particles, without local fields or spin–orbit coupling. The free electrons' damping isn't calculated, but taken as 0.1 eV. The transitions between bands are smeared by 0.1 eV, and their lifetimes, which would smooth peaks and dips, are left out.", "A reflectance is a flat surface's at normal incidence, and the colour is that of its mirror reflection in daylight. They and ε are means over polarisations. The film is free-standing and has that mean ε, and the sunlight is AM1.5G. The sphere is far smaller than the wavelength, and a value for a range is a mean over photon energy. The dip is the lowest clear local minimum from 390 to 750 nm, and its place is only rough.", "r²SCAN puts the filled d bands of Cu too high, so any transitions from them begin too low, in a true metal by some tenths of an eV.", "The lowest plasmon is taken as the first energy at which ε₁ rises through zero with an ε₂ under 2, or under 5 if that zero is sharp. The strongest peak of energy loss can lie far higher. Over 8 eV ε₁ often grazes zero, so the plasmon can be many eV wide, and another zero could have counted. Its energy hasn't been tested against measurement."], "values": {"unscreened_plasma_energy_of_free_electrons_eV": 6.97, "least_unscreened_plasma_energy_over_polarisations_eV": 6.21, "polarisation_of_plasmon_and_onset": "along a", "lowest_plasmon_eV": 15.6, "interband_onset_eV": null, "reflectance_percent": {"450 nm": 51, "550 nm": 51, "633 nm": 57, "650 nm": 58}, "permittivity_at_633_nm": {"ε1": -5.4, "ε2": 12}, "dip_in_reflectance": {"wavelength_nm": 510, "reflectance_percent": 47}, "interband_ε2": {"0.5 eV": 63, "0.75 eV": 33, "1 eV": 21, "1.25 eV": 13, "1.5 eV": 11, "2 eV": 12, "3 eV": 12, "5 eV": 7.3}, "plasmonic_quality_−ε1/ε2_at_633_nm": 0.44, "colour_CIELAB": {"L*": 77, "a*": 5, "b*": 1, "C*": 5}, "sunlight_absorbed_by_an_opaque_piece_percent": 32, "daylight_through_a_10_nm_film_percent": 35, "width_of_hyperbolic_range_eV": 0.0, "absorption_of_a_small_sphere_in_water_um2_per_um3": {"400 to 700 nm": 20, "700 to 1350 nm": 4.9}, "mean_interband_ε2_from_800_to_2500_nm": 24}, "structure": {"origin_choice": 2, "cell": {"a": 4.409, "b": 5.509, "c": 4.887}, "sites": [["Cu", "4e", 0.25, 0.0018, 0.1453], ["Pt", "2a", 0.25, 0.25, 0.6694], ["Sn", "2b", 0.25, 0.75, 0.6593]], "relaxed_in": "r²SCAN", "starting_structure": "a calculated one from the Open Quantum Materials Database"}, "ground_state": {"method": "r²SCAN", "program": "dft", "energy_above_hull_meV_per_atom": 117, "magnetic_order": "none"}, "notes_on_the_results": {"notes": ["The free electrons' plasma energy is 6.97 eV (7.6 along a, 7.0 along b and 6.2 along c). The plasmon is given for light polarised along a, where the crystal conducts best. That polarisation's ε₁ first rises through zero at 4.70 eV, but with an ε₂ of 6.3 that is too damped to count as a plasmon. The lowest zero that is sharp, or has little loss, is the plasmon at 15.60 eV.", "Up to 8 eV, the mean ε₂ of the transitions between bands has a local peak of 13 at 2.6 eV. For light polarised along a, the ε₂ of the transitions between bands is already over 1 at 0.3 eV, the lowest energy that is looked at, so no onset is given. A clear window, in which it stays under 1 just above the plasmon, is looked for only where the plasmon lies under 5 eV.", "At 633 nm, depending on the polarisation, it reflects 60% along a, 58% along b and 52% along c, a contrast of 8 points.", "The absorption of a small sphere of it in water has no strong, clear peak between 0.5 and 5 eV, but rises to 57 μm² per μm³ by 5 eV. The sphere's plasmon needs ε₁ near −3.5 and a small ε₂.", "From 4.15 eV to 5.99 eV, ε₁ is negative for one polarisation and positive for another, and that is the widest of several such stretches. But to count as hyperbolic it has to be larger in size than ε₂ in both, and no such range is 0.05 eV wide. Within that stretch it comes nearest at 5.67 eV, where ε is 0.79 + 6.8i along a, −0.83 + 7.2i along b and −0.01 + 6.9i along c."]}, "run_times": {"this_property": ["r²SCAN single point with independent-particle optics (8 atoms, 504 k-points, 252-point k-mesh for the optics, 119 bands, k·p interpolation between the k-points): 80 s on 4 vCPUs (Intel Xeon)."]}}